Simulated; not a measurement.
{"formula": "Cd3BeSe4", "space_group": "P-43m", "property": "point defect", "of": {"defect": "Se on Cd's site"}, "method": {"name": "r²SCAN+rVV10 supercell at one k-point, searched from several starting structures in PBEsol, corrected for its size, and set against HSE06's band edges", "program": "VASP 6.6.1, with our DFT code for the band edges and the permittivity, and pydefect 0.10.1 for the correction"}, "notes": ["Charges from +4 to −2 were calculated, in a supercell of 48 atoms whose images lie 10.1 Å apart. There, at one mean-value k-point, away from Γ, VASP relaxed 27 defect structures with PBEsol, and then, with r²SCAN+rVV10, the best at each charge that the defect held. A relaxation stops, often at its first step in the second functional, once it is predicted to gain under 4 meV more in the first or 8 meV in the second, and that gain is counted. One that runs out of steps may have up to 50 meV left. The size correction (after Kumagai and Oba) uses a static permittivity of 9.6.", "The remaining notes are on the crystal's structure and ground state.", "The gap in r²SCAN+rVV10 is typically 20 to 30% too narrow, by our tests."], "caution": "Some of these results are doubtful; see the notes after them.", "structure": {"cell": {"a": 5.855}, "sites": [["Cd", "3c", 0, 0.5, 0.5], ["Be", "1a", 0, 0, 0], ["Se", "4e", 0.2238, 0.2238, 0.2238]], "relaxed_in": "r²SCAN+rVV10", "starting_structure": "a calculated one from the Alexandria database"}, "values": {"host_band_gap_eV": 2.12, "stable_charges": [2, 1, 0, -2], "transition_levels": [{"charges": "+2/+1", "above_valence_band_eV": 0.22, "below_conduction_band_eV": 1.9}, {"charges": "+1/0", "above_valence_band_eV": 0.58, "below_conduction_band_eV": 1.54}, {"charges": "0/-2", "above_valence_band_eV": 1.65, "below_conduction_band_eV": 0.47}], "formation_energy_with_fermi_level_at_valence_band_top_eV": {"+2": 0.5, "+1": 0.72, "0": 1.31, "-1": 3.08, "-2": 4.61}, "formation_energy_with_fermi_level_in_mid_gap_eV": 1.31, "growth_for_these_energies": {"favours_the_defect": "most", "chemical_potentials_from_elements_at_0_K_eV": {"Se": 0.0, "Cd": -1.45}, "in_equilibrium_with": ["the phases into which the crystal would decompose, in its place", "elemental Se", "solid CdSe from the Materials Project"]}, "opposite_growth": {"chemical_potentials_from_elements_at_0_K_eV": {"Se": -1.45, "Cd": 0.0}, "in_equilibrium_with": ["the phases into which the crystal would decompose, in its place", "elemental Cd", "solid CdSe from the Materials Project"], "adds_to_formation_energy_eV": 2.91}, "unpaired_electrons": {"+2": 0, "+1": 1, "0": 0, "-2": 0}, "capture_of_a_carrier": {"charge_before": -2, "captures": "hole", "zero_phonon_line_eV": 1.53, "relaxation_energy_eV": 0.46, "mean_phonon_energy_meV": 19, "huang_rhys_factor": 23.6, "classical_barrier_to_nonradiative_capture_eV": 0.63, "emission_peak_if_radiative_eV": 1.07, "emission_width_at_300_K_eV": 0.37}}, "ground_state": {"method": "r²SCAN+rVV10", "program": "our DFT code", "energy_above_hull_meV_per_atom": 37, "magnetic_order": "none"}, "notes_on_the_results": {"notes": ["Aligned by the mean electrostatic potential, HSE06's valence-band top lies 0.27 eV below r²SCAN+rVV10's, and its conduction-band bottom 0.22 eV above r²SCAN+rVV10's, whose gap is 1.63 eV with the supercell's settings. Unless it is said below, a deep level stays put while those edges move, so its depth changes by that edge's shift.", "The level (0/−2) takes more than one electron at once (negative U), and there the charge −1 lies 0.12 eV higher.", "At a charge of +2, it has 4 Se at 2.60 to 2.63 Å, where Cd had 4 Se at 2.64 Å. At a charge of +1, with one unpaired electron and 73% of the atoms' spin on two Se, it has 3 Se at 2.47 to 2.67 Å, where Cd had 4 Se at 2.64 Å (of which 1 Se is now 3.04 Å away), and lies 0.4 Å off the site. At a charge of 0, it has 3 Se at 2.42 to 2.67 Å, where Cd had 4 Se at 2.64 Å (of which 1 Se is now 3.35 Å away), and lies 0.8 Å off the site. At a charge of −2, it has 1 Se at 2.46 Å and 2 Cd at 2.69 to 2.73 Å, where Cd had 4 Se at 2.64 Å (of which 3 Se are now 3.13 to 3.52 Å away), and lies 1.7 Å off the site, and one Se atom has moved 1.1 Å away from the defect's site.", "These energies put the crystal 37 meV per atom above its competing phases of other formulas, so it is taken as level with them, which narrows the chemical potentials' range or fixes them.", "At a charge of −2 the defect can capture a hole from the valence-band top, which frees 1.53 eV. The atoms then move, by 8.9 amu^½ Å in mass-weighted distance, and give 0.46 eV to phonons, so the emission peaks at 1.07 eV. Of that relaxation, 0.11 eV is the correction for the cell's size, mostly for the ions' polarisation beyond it. The motion and its forces are only those within the cell. By the forces that set off that motion, the phonons' mean energy is 19 meV, and so the Huang–Rhys factor is 24. That makes the band 0.22 eV wide at half its height in the cold, and 0.37 eV at 300 K. The two states' parabolas cross 0.63 eV up, which is the classical barrier to capture without light. Any error in HSE06's gap passes into these energies. This capture is at the level (−1/−2), 1.53 eV above the valence-band top and 0.59 eV below the conduction-band bottom. That isn't among the levels above, since the state at a charge of −1 misses being stable by 0.12 eV where it comes nearest. In that state, with one unpaired electron and 81% of the atoms' spin on two Se, it has 3 Se at 2.45 to 2.95 Å and 1 Cd at 2.90 Å, where Cd had 4 Se at 2.64 Å (of which 1 Se is now 3.42 Å away), and lies 1.2 Å off the site. Stiff modes rule the phonons' mean energy, so the Huang–Rhys factor is a lower bound. In our tests in GaN, this method's emission peaks were 0.15 to 0.9 eV too low.", "That near the valence-band top, and at so high a charge, (+2/+1) may not lie in the gap at all, given the error of the correction for the cell's size.", "The level (+2/+1) lies inside r²SCAN's own valence band, and would leave the gap if it moved with that edge to HSE06's. Only the nearest neighbours are listed, so longer bonds may be left out."], "on_the_method": {"known_error": "This sort of defect wasn't checked systematically, but donors' levels deeper than 0.1 eV were 0.4 eV from measured ones on average, and anion vacancies' 0.6 eV; formation energies were 0.5 eV off for Schottky and Frenkel pairs, nearly all in halides, and a like calculation of neutral oxygen vacancies was 0.8 eV off."}}, "run_times": {"this_property": ["Our DFT code, r²SCAN single point, 2 runs (8 atoms): 6 s (54 k-points) and 11 s (256 k-points) on 4 vCPUs (AMD EPYC).", "Our DFT code, r²SCAN single point with band energies, 2 runs (8 atoms, 54 k-points): 7 s (bands at 6 k-points) and 8 s (bands at 19 k-points) on 4 vCPUs (AMD EPYC).", "Our DFT code, HSE06 single point with band energies (8 atoms, 54 k-points, bands at 1 k-point): 24 s on 16 vCPUs (AMD EPYC).", "Our DFT code, r²SCAN single point with band energies (8 atoms, 5×5×5 k-mesh, bands at 4 k-points): 7 s on 4 vCPUs (AMD EPYC).", "Our DFT code, r²SCAN DFPT Γ-point phonons, permittivity and Born charges with their ground state (8 atoms, 5×5×5 k-mesh, further k-points of its own for the field's response): 39 s on 16 vCPUs (AMD EPYC).", "pydefect, finite-size charge corrections, 27 runs: 2 to 3 s each on 4 vCPUs (AMD EPYC), summing to 58 s.", "Its runs, timed or not, include those on the perfect crystal, and any on an element, but not those behind its hull of competing phases."]}}